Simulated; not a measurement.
{"fragment": "Al(CH3)3Cl", "formula": "AlC3H9Cl", "face": "Ni(111)", "about": "Part of a network of reactions for the thermal atomic layer deposition of Ni on itself. The slab was cut from the crystal at rev-vdW-DF2's lattice (a = 3.497 Å), and is 6.1 Å thick, with its lowest 50% of atoms held. It's a magnet in rev-vdW-DF2, with up to 0.7 μB on an atom, and the learned potentials that proposed its structures take no spin. In rev-vdW-DF2's tests of this slab with Cl, CO and an adatom, a finer k-mesh than the energies' moved an energy of adsorption by up to 0.01 eV (0.8%), a wider cell (where the site was the same) by 0.007 eV (0.4%), and more held layers by 0.01 eV (0.6%), where the percentages are of those energies' mean size. r²SCAN+rVV10 makes the clean slab a stronger magnet than rev-vdW-DF2 does (0.81 μB an atom against 0.65), and can stand apart on it: counted from CH₄ and H₂, it puts a C atom 0.48 eV higher, against at most 0.13 on the pure metals without spin.", "method": "Plane-wave PAW DFT. rev-vdW-DF2 made the structures and vibrations, from starts that learned potentials proposed, and r²SCAN+rVV10, optB88-vdW and RPBE are single points on those structures. optB88-vdW is close kin to rev-vdW-DF2, so their agreement shows little, and RPBE has no dispersion, so it binds large fragments too weakly. A star marks what is adsorbed. Each fragment is alone in its cell on a clean face, where a film that grows is crowded and rough. Energies are electronic, with no zero-point energy unless they say so. The slab is Ni64, with its lowest 32 atoms held, in a cell of 0.85 nm² by 25 Å, with a dipole correction. Its k-mesh is 2×2 shifted for structures and 3×3 shifted for energies, which are extrapolated from a Gaussian smearing of 0.2 eV. Each energy had a search for lower electronic states. rev-vdW-DF2's also tested for a magnet, and the other methods have spin only where it found one. Free molecules and solids were relaxed in rev-vdW-DF2 too, in cells and meshes of their own, and each method has one cutoff for them and the slab. Atoms count as bonded within 1.22 times the sum of their covalent radii plus 0.1 Å, and hollows of different stacking aren't told apart. Wavenumbers are with the slab held still, so by the reduced mass the stretch of a bond to one of its atoms is too low, by up to about half where that atom is much the lighter.", "search": "The learned potential PET-MAD relaxed 112 starts, which were made by docking it at random sites. It then tried 96 changes to the lowest. Another learned potential relaxed 144 more starts. DFT relaxed 5 of the proposed structures.", "known_errors": ["Against 9 binding energies of H, O and small molecules on Ru, Rh and Ir, derived from measurements, the mean absolute error was 0.33 eV (29% of the mean size) in rev-vdW-DF2, 0.49 (43%) in r²SCAN+rVV10, 0.33 (29%) in optB88-vdW and 0.29 (25%) in RPBE. In rev-vdW-DF2, all of them were too strong. RPBE's error is mostly that of NH₃ and two alkanes, which it binds too weakly or not at all. In rev-vdW-DF2, 7 differences between them of over 0.2 eV (0.61 on average) were 25% off, and 100% had the right sign. So rev-vdW-DF2 missed our pass mark (0.2 eV and 25%, with differences under 50% off and 85% right in sign). Trends between faces are barely tested. No measured case had a halogen, a precursor or a large ligand, or was on Mo or a compound.", "In all 26 whole reactions that were checked against tabulated enthalpies (of metal halides, carbonyls and RuO₄), all four methods put the way from the gaseous precursor to the film too far uphill, by a mean 1.6 to 1.9 eV a molecule (47% to 57% of the mean size). Their spread doesn't show this error, and how it's shared among the steps is unknown.", "A random 75 early fragments were searched again, about three times as hard and from another seed. In rev-vdW-DF2 that found a state over 0.1 eV lower (3% of a mean formation energy) in 6 of them, by at most 0.8 eV. The larger ones among them had had about 50 to 65 starts on PET-MAD, where later ones have 112."], "first_starts_that_became_something_else_on_PET-MAD": {"Al(CH3)2Cl* + CH3*": 33, "Al(CH3)Cl* + 2 CH3*": 22, "Al(CH3)* + 2 CH3* + Cl*": 22, "Al(CH3)2* + CH3* + Cl*": 17, "others": 4}, "formation_energy_eV": {"reaction": "Al(solid) + 3 CH4(g) + HCl(g) → Al(CH3)3Cl* + 2 H2(g)", "rev-vdW-DF2": -0.78, "r²SCAN+rVV10": -1.18, "optB88-vdW": -0.89, "RPBE": 1.28, "range": "2.46 eV, 238% of their mean size (0.40 eV without RPBE)", "signs": "differ, but only by RPBE's"}, "in_rev-vdW-DF2": {"bonded": "Al to 3 Ni; C to 2 Ni (×2); H to 1 Ni (×2); Cl to 1 Ni", "bonds_to_the_slab_Å": {"Al1–Ni(s)": [2.35, 2.35, 2.8], "C2–Ni(s)": [2.06, 2.13], "H5–Ni(s)": [1.74], "C6–Ni(s)": [2.06, 2.13], "H7–Ni(s)": [1.74], "Cl14–Ni(s)": [2.38]}, "own_bonds_Å": {"C2–H5": 1.16, "C6–H7": 1.16, "Al1–C10": 1.96, "Al1–Cl14": 2.27}, "bader_charge_e": 0.04, "bader_charges_e": {"Al1": 2.12, "C2": -0.39, "C6": -0.39, "C10": -0.7, "Cl14": -0.71}, "work_function_eV": {"clean": 5.33, "with_it": 4.65}, "d_band_centre_of_the_bonded_atoms_when_clean_eV": -1.46, "moment_of_the_cell_μB": {"clean": 41.45, "with_it": 40.26}, "largest_move_of_a_slab_atom_Å": 0.16, "wavenumbers_cm-1": "47 71 106 112 124 130 142 150 156 236 250 265 301 307 335 377 377 630 640 643 657 666 748 755 1178 1271 1274 1294 1297 1401 1404 1437 1439 2371 2386 2873 2873 2935 2955 2955 3009 3016", "poses_and_their_eV_above_it_on_the_structures_mesh": [["Al to 3 Ni; C to 2 Ni (×2); H to 1 Ni (×2); Cl to 1 Ni", 0.0], ["Cl to 3 Ni", 0.83], ["H to 1 Ni; Cl to 2 Ni", 0.85]], "structure_Å": "Al1 0.00 0.00 2.09; C2 -1.50 -2.06 1.80; H3 -2.25 -1.47 2.35; H4 -0.66 -2.30 2.48; H5 -2.00 -3.10 1.78; C6 1.04 2.33 1.80; H7 1.69 3.28 1.78; H8 1.66 1.72 2.48; H9 0.15 2.68 2.35; C10 -0.87 0.50 3.77; H11 -1.11 -0.39 4.38; H12 -1.81 1.05 3.58; H13 -0.22 1.15 4.38; Cl14 1.93 -1.12 2.50; Ni(s) 1.74 -1.00 0.14; Ni(s) 0.50 1.23 0.14; Ni(s) -0.81 -1.04 0.14; Ni(s) -1.99 -3.15 0.04; Ni(s) 1.73 3.29 0.04"}, "notes_on_the_results": {"doubts": ["It is 0.83 eV higher in rev-vdW-DF2 in the lowest pose found with no bond past the usual limit."]}, "run_times": ["a search for a fragment's poses with the learned potential PET-MAD (78 atoms): 1,648 s on 16 vCPUs (Intel Xeon).", "relaxations with a learned potential, and not DFT (78 atoms): 36 s on one shared H100.", "rev-vdW-DF2 relaxation of a slab, 6 runs (64 to 78 atoms): 78 to 1,487 s each on 16 vCPUs (AMD EPYC, Intel Xeon).", "rev-vdW-DF2 single point on a slab, with a search for lower electronic states, 3 runs (64 to 78 atoms): 123 to 536 s each on 16 vCPUs (AMD EPYC, Intel Xeon).", "r²SCAN+rVV10 single point on a slab, with a search for lower electronic states, 2 runs (64 to 78 atoms): 441 to 859 s each on 16 vCPUs (AMD EPYC).", "optB88-vdW single point on a slab, with a search for lower electronic states, 2 runs (64 to 78 atoms): 273 to 463 s each on 16 vCPUs (Intel Xeon).", "RPBE single point on a slab, with a search for lower electronic states, 2 runs (64 to 78 atoms): 187 to 506 s each on 16 vCPUs (Intel Xeon).", "rev-vdW-DF2 force constants of an adsorbate by finite differences in the DFT code, 3 runs (78 atoms): 635 to 1,474 s each on 16 vCPUs (AMD EPYC, Intel Xeon)."]}